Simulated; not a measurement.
{"formula": "AsTe", "space_group": "Fm-3m", "property": "phonon-limited electrical resistivity", "method": {"name": "Harmonic phonons and their coupling to the electrons by linear response in PBEsol, with spin–orbit coupling, and then the Boltzmann equation, whose result our own script scales to the converged plasma energy", "program": "dft", "known_error": "In our tests on 16 heavy metals it gave 0.6 to 1.3 times the measured resistivities, and typically 0.85 times."}, "notes": ["The mesh of phonons stands for a supercell 12 Å wide. The electrons' smearing of 0.4 eV, with which the phonons were calculated, can hide a weak charge-density wave. For the sums over the Fermi surface, the phonons and their coupling were interpolated onto a much denser mesh.", "The wire is a square one along an edge of the cubic cell, whose walls scatter every electron diffusely. Wires in other directions may differ: in our two tests on cubic metals, they gave up to 7% more in NiAl, and about twice as much in ReO₃.", "In our tests on 19 superconductors, which were without spin–orbit coupling, λ in PBEsol missed the value inferred from experiment by a factor of 1.4 on average.", "It's in PBEsol since the DFT code's linear response in r²SCAN doesn't take spin–orbit coupling.", "The remaining notes are on the crystal's structure and ground state.", "A real form can lie above another if it is made at high pressure or temperature. DFT can also misrank two forms, as r²SCAN puts rutile above anatase, and hcp Co above bcc."], "caution": "Some of these results are doubtful; see the notes after them.", "structure": {"cell": {"a": 5.875}, "sites": [["As", "4a", 0, 0, 0], ["Te", "4b", 0.5, 0.5, 0.5]], "relaxed_in": "r²SCAN+rVV10", "starting_structure": "a calculated one from the Materials Project"}, "values": {"resistivity_300K_microohm_cm": 11, "resistivity_rise_300K_percent_per_K": 0.35, "resistivity_77K_microohm_cm": 2.2, "resistivity_of_8nm_wire_along_best_of_three_axes_300K_microohm_cm": 15, "current_weighted_mean_free_path_300K_nm": 5.8, "drude_lifetime_300K_fs": 3.6, "electronic_thermal_conductivity_by_wiedemann_franz_300K_W_per_m_K": 67, "plasma_energy_eV": 11.1, "root_mean_square_fermi_speed_1e6_m_per_s": 1.54, "states_of_both_spins_at_fermi_level_per_eV_per_atom": 0.5, "electron_phonon_coupling_lambda": 0.92, "transport_electron_phonon_coupling": 1.19, "phonon_energy_below_which_half_of_the_transport_coupling_lies_meV": 12, "phonon_energy_below_which_half_of_the_resistivity_at_77K_lies_meV": 12}, "ground_state": {"method": "r²SCAN+rVV10", "program": "dft", "energy_above_hull_meV_per_atom": 125, "magnetic_order": "none"}, "notes_on_the_results": {"notes": ["A separate calculation in r²SCAN, without spin–orbit coupling, found an imaginary harmonic phonon, of 4.0i meV. So the crystal may distort, or its softest phonons may depend much on the method or the meshes, and these values may be well off.", "The values aren't for the structure given, but for the one to which it relaxes again in PBEsol without dispersion forces or spin–orbit coupling, where its volume is 1.5% smaller.", "In μΩ cm, the resistivity is 1207 times the transport coupling, λ_tr, over the square of the plasma energy in eV, times 0.98 for how fully 300 K excites the phonons, and times 0.97 for the rest: the current favours the states that scatter least, and the bands change within kT of the Fermi level. The rise with temperature and the value at 77 K are by Ziman's formula, which at 77 K lay 10 to 80% above the full Boltzmann equation in our tests.", "The mean free path isn't scaled to the converged plasma energy, and its convergence with the mesh for the Fermi surface wasn't checked. With an eighth of the points on the mesh for the Fermi surface, the resistivity comes out 3% lower, and the wire's differs by 16%. The full mesh's density of states is within 3% of the converged one. The phonons' own mesh wasn't refined. The phonons were calculated directly at none of the wavevectors that would double the primitive cell, so an instability there could be missed.", "The remaining notes are on the crystal's structure and ground state.", "Another structure of this formula, one built by analogy with a form of SbTe, in space group P-3m1, whose strongest bonds, judged by their lengths, form layers, lies 88 meV per atom below the crystal."]}, "run_times": {"this_property": ["PBEsol single point (2 atoms, 6×6×6 k-mesh): 3 s on 4 vCPUs (AMD EPYC).", "PBEsol relaxation, 2 runs (2 atoms): 5 s (12×12×12 k-mesh, 5 steps) and 9 s (16×16×16 k-mesh, 4 steps) on 4 vCPUs (AMD EPYC).", "PBEsol+SOC DFPT electron–phonon coupling with its ground state, Boltzmann resistivity and Eliashberg equations (2 atoms, 9×9×9 k-mesh, 3×3×3 q-mesh, 24×24×24 fine k- and q-mesh): 6.7 min on 16 vCPUs (AMD EPYC).", "Together these used 1.8 vCPU-hours."]}}